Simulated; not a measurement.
{"formula": "TmPtSb", "space_group": "F-43m", "property": "point defect", "of": {"defect": "Pt vacancy"}, "method": {"name": "HSE06 supercell at one k-point, with the atoms held where r²SCAN left them after a search in PBEsol, and corrected for its size", "program": "VASP 6.6.1, with our DFT code for the band gap and the permittivities, and pydefect 0.10.1 for the correction"}, "notes": ["The remaining notes are on the crystal's structure and ground state.", "Tm is calculated as trivalent, with its 4f electrons held in the core, so their moment and levels are left out. Its PAW file is pslibrary's, regenerated with an added f projector that was set by agreement with VASP.", "Tm's empty 4f level may really lie below the conduction band, and narrow the gap.", "The ground state's band edges weren't searched for again with spin–orbit coupling, so its gap with that may be too wide. The ground state's two gaps alone don't show whether spin–orbit coupling has inverted the bands.", "With spin–orbit coupling a gap in r²SCAN is usually too narrow, unless the bands are inverted, so it needn't be nearer the real one than the gap without.", "The ground state's values with spin–orbit coupling are our DFT code's without it, plus the changes that VASP finds in r²SCAN, since our DFT code can't add it with our PAW files that hold 4f electrons in the core."], "caution": "Some of these results are doubtful; see the notes after them.", "structure": {"cell": {"a": 6.511}, "sites": [["Tm", "4a", 0, 0, 0], ["Pt", "4c", 0.25, 0.25, 0.25], ["Sb", "4b", 0.5, 0.5, 0.5]], "relaxed_in": "r²SCAN", "starting_structure": "a calculated one from the Materials Project"}, "values": {"host_band_gap_eV": 0.61, "stable_charges": [0], "transition_levels": []}, "ground_state": {"method": "r²SCAN", "program": "our DFT code", "energy_above_hull_meV_per_atom": 0, "magnetic_order_without_4f_moments": "none"}, "notes_on_the_results": {"notes": ["Charges from +2 to −2 were calculated, in a supercell of 48 atoms whose images lie 11.3 Å apart. There, at one mean-value k-point, away from Γ, VASP relaxed ten defect structures with PBEsol, and then, with r²SCAN, the best at each charge that the defect held. A relaxation stops, often at its first step in the second functional, once it is predicted to gain under 4 meV more in the first or 8 meV in the second, and that gain is counted. One that runs out of steps may have up to 50 meV left. The size correction (after Kumagai and Oba) uses a static permittivity of 16.8, from our DFT code's perturbation theory with r²SCAN. That functional gives this crystal a direct gap of only 0.29 eV, so the permittivity is a rough one, from a coarse k-mesh that avoids the points of high symmetry.", "VASP then ran HSE06 on one of the defect's structures and on the perfect cell, with the atoms held. Those are the states that were stable in r²SCAN or might become so, and the hybrid hasn't tested any other charge. The valence-band top is the perfect cell's highest level, moved by r²SCAN's step from its k-point to the true top, and the gap of 0.6 eV is HSE06's by our DFT code. These values leave out spin–orbit coupling, which narrows the ground state's gap by 0.23 eV. The 4f electrons of Tm are held in the core, so any band edge, level or trapping that they would bring is left out.", "The defect is neutral at every Fermi level, with no level found in the gap. No positive state was found to be stable in the gap. No negative state was found to be stable in the gap.", "Counting from the valence-band top, the study from r²SCAN's energies, in the same gap, has no level in the gap.", "At a charge of 0, its 4 nearest Tm (at first 2.82 Å away) move about 0.15 Å inwards, and its 4 nearest Sb (at first 2.82 Å away) move by under 0.05 Å on average.", "The remaining notes are on the crystal's structure and ground state.", "Without spin–orbit coupling, a narrow gap in r²SCAN of a compound of Sb, Te, Hg or Tl can be too wide as well as too narrow."], "on_the_method": {"known_error": "This sort of defect wasn't checked systematically, but donors' levels deeper than 0.1 eV were 0.3 eV from measured ones on average, and anion vacancies' 0.5 eV."}}, "run_times": {"this_property": ["Our DFT code, r²SCAN single point (3 atoms, 5×5×5 k-mesh): 4 s on 4 vCPUs (AMD EPYC).", "Our DFT code, HSE06 single point (3 atoms, 6×6×6 k-mesh): 12 s on 16 vCPUs (AMD EPYC).", "Our DFT code, HSE06 single point with band energies (3 atoms, 6×6×6 k-mesh, bands at 2 k-points): 25 s on 16 vCPUs (AMD EPYC).", "Our DFT code, r²SCAN single point with band energies (3 atoms, 7×7×7 k-mesh, bands at 4 k-points): 5 s on 4 vCPUs (AMD EPYC).", "Our DFT code, r²SCAN DFPT permittivity and Born charges with their ground state (3 atoms, 5×5×5 k-mesh): 31 s on 4 vCPUs (AMD EPYC).", "Our DFT code, r²SCAN DFPT Γ-point phonons with their ground state (3 atoms, 5×5×5 k-mesh): 48 s on 4 vCPUs (AMD EPYC).", "pydefect, finite-size charge corrections, 8 runs: 2 s each on 4 vCPUs, summing to 16 s.", "Its runs, timed or not, include those on the perfect crystal, and the semilocal search for the defect's structures."]}}